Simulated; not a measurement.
{"formula": "AcMgOsO6", "space_group": "P312", "property": "electric field gradients and quadrupole couplings", "method": {"name": "r²SCAN", "program": "dft", "known_error": "These runs use the DFT code's usual PAW data, as the ground state did."}, "notes": ["The gradients are for atoms at rest. Vzz is the tensor's principal value of largest size. A coupling is the size of eQVzz/h, for the isotope's tabulated quadrupole moment Q (Stone, IAEA, INDC(NDS)-0833, 2021).", "Spin–orbit coupling is left out, which can move the gradients at and beside Os. In our tests it moved some heavy elements' by next to nothing, and Bi's in Bi₂Se₃ by over half.", "We haven't compared a gradient at Ac and Os with measurement, so the known error doesn't cover it.", "The gradients are those of the magnetic state, whose order, uneven filling of the orbitals or slight distortion can give a site a gradient or an asymmetry that the structure's symmetry forbids. Where it makes a site's atoms differ, the largest is given. An NQR line leaves out the hyperfine field of that order, which would split it.", "The gradient at Os depends on how its open d shell is filled, which spin–orbit coupling, left out here, can change. In our tests on four salts of Fe with nearly degenerate d orbitals, the splittings were mostly 1.6 to 3 times too large.", "The remaining notes are on the crystal's structure and ground state.", "The magnetic orders were compared without spin–orbit coupling, which is strong on Os, and can change which is lowest.", "r²SCAN can choose the wrong magnetic order, or give one to a crystal that really has none."], "caution": "Some of these results are doubtful; see the notes after them.", "structure": {"cell": {"a": 5.234, "c": 5.278}, "sites": [["Mg", "1a", 0, 0, 0], ["Ac", "1d", "1/3", "2/3", 0.5], ["Os", "1e", "2/3", "1/3", 0], ["O", "6l", 0.357, 0.0562, 0.7961]], "relaxed_in": "r²SCAN", "starting_structure": "a calculated one from the Alexandria database"}, "values": {"sites": {"Mg": {"Vzz_1e21_V_per_m2": 0.23, "asymmetry": 0.0, "isotope": "25Mg", "quadrupole_coupling_size_MHz": 1.12, "highest_NQR_line_MHz": 0.336}, "Ac": {"Vzz_1e21_V_per_m2": -9.6, "asymmetry": 0.0}, "Os": {"Vzz_1e21_V_per_m2": -29.7, "asymmetry": 0.0, "Vzz_axis": "along c", "isotope": "189Os", "quadrupole_coupling_size_MHz": 618, "highest_NQR_line_MHz": 309}, "O": {"Vzz_1e21_V_per_m2": -5.02, "asymmetry": 0.85, "isotope": "17O", "quadrupole_coupling_size_MHz": 3.11, "highest_NQR_line_MHz": 0.841}}}, "ground_state": {"method": "r²SCAN", "program": "dft", "energy_above_hull_meV_per_atom": 9, "magnetic_order": "antiferromagnetic", "kind_of_order_is_decided_in_this_method": false}, "notes_on_the_results": {"notes": ["By Löwdin's projections in the DFT code, Os's d orbitals hold 5.45 electrons, and dxy + dx²−y² − (dxz + dyz)/2 − dz² is −0.26, with z along the axis of Vzz. These counts move charge from anions to cations, so they compare only between sites with like neighbours, and to about 0.03 electron. A positive imbalance makes Vzz more positive, but uneven p orbitals, which aren't counted, often outweigh it.", "Where the asymmetry is near 1, Vzz's sign and axis say little.", "The remaining notes are on the crystal's structure and ground state.", "The magnetic order is undecided, since the lowest states are too close to rank with confidence.", "The Os ions lie on a symmetry axis and, by a rough count from the net moment, may have their d level partly filled. Uniform strains that split it led to no clearly lower state, but no run started from a Jahn–Teller distortion that alternates from ion to ion. So r²SCAN could have missed a gap that needs such a distortion, or an order of the orbitals or charges.", "Without a U, the gap in r²SCAN of a compound with moments on an open d shell can be several times too narrow."]}, "run_times": {"this_property": ["r²SCAN single point with electric field gradients (18 atoms, 864 k-points, spin-polarised): 61 s on 16 vCPUs (Intel Xeon).", "r²SCAN single point with electric field gradients on a coarser k-mesh as a check (18 atoms, 500 k-points, spin-polarised): 3.3 min on 4 vCPUs (Intel Xeon).", "r²SCAN single point (18 atoms, 500 k-points, spin-polarised): 20 s on 16 vCPUs (AMD EPYC).", "Together these used 35 vCPU-minutes."]}}